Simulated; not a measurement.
{"reaction": "In(OMe) → In + OMe", "what": "Loss of OMe from methoxoindium as a radical, in the gas", "ligands": {"OMe": "methoxo"}, "about": "Each species is calculated as one uncharged molecule in vacuum, in its lowest form found, whatever its form in a real solid, liquid or vapour. Molecules are chosen to fill series, and some have never been made.", "series": ["Loss of OMe from M(OMe) as a radical, in the gas", "Loss of X from InX as a radical, in the gas"], "method": {"program": "The DFT code, in Gaussian basis sets, with all electrons and scalar relativity (X2C).", "structures": "Shapes, conformers and spins were searched with the learned potential OrbMol-v2. The lowest few of each spin were then relaxed in PBE0-D3(BJ), which also gave the harmonic vibrations. That used x2c-TZVPPall on C and H, and the energies' basis on other atoms.", "energies": "Single points on those structures, each with a search for lower electronic states, in x2c-TZVPPall (quadruple zeta from K on) with added diffuse functions, and with no counterpoise correction. Open shells are unrestricted, and so is a singlet where that lowers it. Each species has the spin that is lowest in ωB97M-V, which is the main method. ωB97M(2) is a double hybrid.", "CCSD(T)": "On restricted Hartree–Fock orbitals, in x2c-TZVPPall, plus MP2's change on going to x2c-QZVPPall with added diffuse functions. Hf to Hg instead have cc-pwCVTZ-PP and cc-pwCVQZ-PP, with core potentials. The valence is correlated, with any shells just under it, and the rest is frozen. It isn't extrapolated to a complete basis.", "thermal_terms": "An ideal gas at 1 bar, of rigid rotors with PBE0-D3(BJ)'s unscaled harmonic vibrations. The entropy of modes under about 100 cm⁻¹ is damped by Grimme's formula. Only one conformer counts, so entropies and free energies of floppy molecules are rough. All the methods share these terms, and the spin–orbit shift.", "charges_and_bond_orders": "Intrinsic charges and spin populations come from the DFT code's own form of intrinsic atomic orbitals, and bond orders are Wiberg–Mayer indices in similar orbitals.", "spin_orbit_coupling": "Only degenerate radicals' first-order lowering is counted, from their PBE0 orbitals, or for a free atom from the DFT code's built-in PBE atom."}, "check_against_measurements": "This reaction counts as unchecked, as the check had too few cases like it. On 36 measured main-group bond enthalpies (nearly all to H, halogens or alkyls, and none of them to Ga or In), ωB97M-V is off by a mean of 10 kJ/mol (3.1%), and passes the marks that were set beforehand.", "check_of_the_search": "Of 139 random reactions that were searched again, with 2.5 times the effort and other random starts, 0 of 263 species and 2 of 32 saddles came out over 4 kJ/mol lower. The largest fall in a barrier was 41 kJ/mol (13%). The reaction enthalpies moved by a mean of 0.1 kJ/mol (0.04%). That leaves out 1 whose repeat hadn't ended.", "doubts": ["In has a degenerate ground state, whose spin–orbit lowering (about 19 kJ/mol to first order) is treated only roughly, and may be missed in part or wholly. Every method shares that error."], "products_less_reactants": {"enthalpy_at_298_K_kJ_per_mol": {"ωB97M-V": 324.8, "PBE0-D3(BJ)": 313.4, "r²SCAN-D4": 318.1, "ωB97M(2)": 335.1, "CCSD(T)": 333.6}, "agreement": "The 5 values agree on its sign. They span 22 kJ/mol, or 7% of ωB97M-V's.", "its_parts_kJ_per_mol": {"ωB97M-V electronic energy": 351.7, "spin–orbit shift": -19.6, "PBE0-D3(BJ) zero-point energy": -9.2, "heating to 298 K": 1.9}, "PBE0-D3(BJ)_entropy_at_298_K_J_per_mol_K": 101, "ωB97M-V_Gibbs_energy_at_1_bar_kJ_per_mol": {"298 K": 295, "500 K": 272, "700 K": 249}, "D3(BJ)_dispersion's_part_of_PBE0's_value_kJ_per_mol": 5.0}, "the_broken_bond_in_PBE0-D3(BJ)": {"ligand": "OMe", "distances_Å": {"In–O": 2.004}, "bond_order": 0.88, "relaxed_force_constant_N_per_m": 215, "ligand's_intrinsic_charge_e": -0.51, "ligand's_Bader_charge_e": -0.71, "electronic_energy_to_part_the_unrelaxed_fragments_kJ_per_mol": 344, "their_relaxation_afterwards_kJ_per_mol": {"the rest": 0, "the ligand": -5}}, "ceilings_on_the_rate": {"method": "A rough ceiling, as no path was searched: the equilibrium constant, times the rate at which the two products would rejoin if every collision of hard spheres 5 Å across did so, and at most kT/h. A barrier to rejoining, a change of spin or the need to line up makes the real rate lower, perhaps by powers of ten. It's the forward rate alone, in the high-pressure limit, so a small molecule at a reactor's pressure can be far slower, and a surface far faster. The rates aren't checked against measurements, and an error of 10 kJ/mol changes one 8-fold at 300 °C. The methods share their entropies, whose error can be tenfold too, and isn't in the spread.", "200 °C": {"log10_of_the_rate_per_s": {"ωB97M-V": -20.5, "PBE0-D3(BJ)": -19.3, "r²SCAN-D4": -19.8, "ωB97M(2)": -21.6, "CCSD(T)": -21.5}, "spread_across_methods_in_powers_of_ten": 2.4, "in_ωB97M-V": {"set_by": "the products' parting", "ΔH_kJ_per_mol": 325, "log10_of_the_prefactor_of_exp(−ΔH/RT)_per_s": 15.4}}, "300 °C": {"log10_of_the_rate_per_s": {"ωB97M-V": -14.2, "PBE0-D3(BJ)": -13.2, "r²SCAN-D4": -13.6, "ωB97M(2)": -15.1, "CCSD(T)": -15.0}, "spread_across_methods_in_powers_of_ten": 2.0, "in_ωB97M-V": {"set_by": "the products' parting", "ΔH_kJ_per_mol": 326, "log10_of_the_prefactor_of_exp(−ΔH/RT)_per_s": 15.5}}, "400 °C": {"log10_of_the_rate_per_s": {"ωB97M-V": -9.8, "PBE0-D3(BJ)": -8.9, "r²SCAN-D4": -9.2, "ωB97M(2)": -10.6, "CCSD(T)": -10.4}, "spread_across_methods_in_powers_of_ten": 1.7, "in_ωB97M-V": {"set_by": "the products' parting", "ΔH_kJ_per_mol": 326, "log10_of_the_prefactor_of_exp(−ΔH/RT)_per_s": 15.5}}}, "species": [{"species": "In(OMe)", "name": "methoxoindium", "formula": "CH3InO", "spin": "singlet", "spins_tried": ["singlet", "triplet"], "starts_relaxed": {"by the learned potential": 30, "by DFT, until clearly higher": 6}, "in_PBE0-D3(BJ)": {"bonds_to_the_centre": [{"ligand": "OMe", "count": 1, "distances_Å": {"In–O": 2.004}, "bond_order": 0.88, "relaxed_force_constant_N_per_m": 215, "ligand's_intrinsic_charge_e": -0.51}], "centre's_charge_e": {"intrinsic": 0.51, "Bader": 0.71}, "dipole_moment_D": 1.55, "highest_filled_level_eV": -6.7, "orbital_gap_eV": 5.36, "zero_point_energy_kJ_per_mol": 104.7, "entropy_at_298_K_J_per_mol_K": 306, "strongest_harmonic_infrared_bands_[cm⁻¹,km/mol]": [[433, 86], [1162, 245], [1179, 117], [2970, 173], [3021, 68]], "atoms_Å": "In 0.000 0.000 0.000; C -3.060 -0.978 0.734; O -1.900 -0.638 0.053; H -3.907 -0.362 0.404; H -2.966 -0.849 1.821; H -3.330 -2.027 0.552"}}, {"species": "In", "name": "indium atom", "formula": "In", "spin": "doublet", "⟨S²⟩_in_ωB97M-V": 0.753, "spins_tried": ["doublet", "quartet"], "in_PBE0-D3(BJ)": {"centre's_intrinsic_spin_population": 1.0, "dipole_moment_D": 0.0, "highest_filled_level_eV": -3.6, "orbital_gap_eV": 1.68, "zero_point_energy_kJ_per_mol": 0.0, "entropy_at_298_K_J_per_mol_K": 174, "atoms_Å": "In 0.000 0.000 0.000"}}, {"species": "OMe", "name": "methoxyl radical", "formula": "CH3O", "smiles": "C[O]", "spin": "doublet", "⟨S²⟩_in_ωB97M-V": 0.754}], "run_times": ["search over shapes, conformers and spins, with the learned potential OrbMol-v2, 2 runs (5 to 6 atoms): 16 to 21 s each on 4 vCPUs (AMD EPYC).", "PBE0-D3(BJ) relaxations and vibrations, in the DFT code, 3 runs (1 to 6 atoms): 20 to 199 s each on 4 vCPUs (AMD EPYC).", "single points in four functionals, with PBE0's charges and bond orders, in the DFT code, 3 runs (1 to 6 atoms): 17 to 54 s each on 4 vCPUs (AMD EPYC).", "PBE0 single points without and with spin–orbit coupling, in the DFT code, 3 runs (1 to 6 atoms): 6 to 10 s each on 4 vCPUs (AMD EPYC).", "CCSD(T) in a triple-zeta basis, and MP2 in a quadruple-zeta one, in the DFT code (6 atoms): 16 s on 8 vCPUs (AMD EPYC).", "CCSD(T) in a triple-zeta basis, and MP2 in a quadruple-zeta one, in the DFT code, 2 runs (1 to 5 atoms): 14 to 16 s each on 4 vCPUs (AMD EPYC).", "PBE0-D3(BJ) single points of the two unrelaxed fragments, in the DFT code (1 atoms): 13 s on 4 vCPUs (AMD EPYC)."]}